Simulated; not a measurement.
{"formula": "KTlCdBr6", "space_group": "P312", "property": "effective masses", "method": {"name": "r²SCAN+rVV10 without spin–orbit coupling or phonons, as the bare bands' conductivity masses, averaged over each edge's carriers at 300 K", "program": "The DFT code and BoltzTraP2 26.3.1", "known_error": "We have no test on bands as narrow as its holes', whose masses depend strongly on the functional, and whose real carriers often hop as small polarons, while in our tests the electrons' masses of 12 semiconductors were 8% off HSE06's."}, "notes": ["A carrier's mass is the harmonic mean over directions.", "The distance to the next band is the least at one k-point, among the states within 0.1 eV of the edge.", "Spin–orbit coupling on its heavy atoms can change the masses markedly.", "Coordinates of k are in the reciprocal axes of the conventional cell.", "The remaining notes are on the crystal's structure and ground state.", "The gap of a halide in r²SCAN+rVV10 is typically 25 to 35% too narrow, by our tests.", "With spin–orbit coupling a gap in r²SCAN+rVV10 is usually too narrow, so it needn't be nearer the real one than the gap without."], "values": {"electron_mass_mₑ": 0.69, "electron_masses_by_direction_mₑ": {"in the ab plane": 0.73, "along c": 0.64}, "electron_density_of_states_mass_mₑ": 0.64, "effective_density_of_conduction_states_at_300_K_per_cm3": 1.3e+19, "conduction_bottom_at": "Γ", "distance_to_the_next_conduction_band_eV": 2.35, "hole_mass_mₑ": 4.2, "hole_masses_by_direction_mₑ": {"in the ab plane": 3.0, "along c": 18}, "hole_density_of_states_mass_mₑ": 13, "effective_density_of_valence_states_at_300_K_per_cm3": 1.2e+21, "valence_top_at": "near k = (0.26, −0.13, 0.21)", "distance_to_the_next_valence_band_eV": 0.0}, "structure": {"cell": {"a": 7.11, "c": 6.955}, "sites": [["K", "1a", 0, 0, 0], ["Tl", "1d", "1/3", "2/3", 0.5], ["Cd", "1f", "2/3", "1/3", 0.5], ["Br", "6l", 0.0007, 0.3696, 0.2689]], "relaxed_in": "r²SCAN+rVV10", "starting_structure": "a calculated one from the Alexandria database"}, "ground_state": {"method": "r²SCAN+rVV10", "program": "dft", "energy_above_hull_meV_per_atom": 25, "magnetic_order": "none"}, "run_times": {"this_property": ["r²SCAN+rVV10 single point with band energies, 2 runs (9 atoms, 4×4×4 k-mesh): 8 s (bands at 1 k-point) and 17 s (bands at 34 k-points) on 4 vCPUs (Intel Xeon).", "r²SCAN+rVV10 single point with band energies, 4 runs (9 atoms, 4×4×4 k-mesh): from 7 s (bands at 255 k-points) to 29 s (bands at 320 k-points) on 16 vCPUs, summing to 74 s.", "BoltzTraP2, band interpolation and Boltzmann transport (9 atoms, 7 bands, 441 irreducible k-points): 7 s on 4 vCPUs (AMD EPYC).", "Together these used 22 vCPU-minutes."]}}